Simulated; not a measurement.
{"formula": "Ca2Au15Bi2", "space_group": "R-3m", "property": "Bader charges", "method": {"name": "r²SCAN, with Bader's analysis of the density", "program": "our DFT code", "known_error": "In our tests on over 100 crystals, our DFT code's and VASP's mean charges of an element differed by 0.01 e in the median, and by about 0.3 e at most, in perchlorates, where our DFT code's match a calculation with all the electrons."}, "notes": ["A Bader charge is not an oxidation state: in a salt it's usually smaller, and in an alloy it also counts how the atoms share the space.", "Our own script averages the atoms' charges, and gives any maximum of the density on a bond between two like atoms of a non-metal or metalloid to those atoms.", "Electrons between the atoms, as in an electride, count as an atom's unless the density has a maximum there.", "The values leave out spin–orbit coupling."], "structure": {"cell": {"a": 9.915, "c": 13.861}, "sites": [["Ca", "6c", 0, 0, 0.3616], ["Au", "9d", 0.5, 0, 0.5], ["Au", "18f", 0.3444, 0, 0], ["Au", "18h", 0.1597, 0.8403, 0.5045], ["Bi", "6c", 0, 0, 0.1091]], "relaxed_in": "r²SCAN", "starting_structure": "a calculated one from the Alexandria database"}, "values": {"mean_charges_e": {"Ca": 1.52, "Au": -0.26, "Bi": 0.41}, "mean_basin_volumes_Å3": {"Ca": 14.4, "Au": 20.9, "Bi": 25.7}}, "ground_state": {"method": "r²SCAN", "program": "our DFT code", "energy_above_hull_meV_per_atom": 38, "magnetic_order": "none"}, "run_times": {"this_property": ["Our DFT code, r²SCAN single point with Bader charges (19 atoms, 256 k-points): 29 s on 16 vCPUs (Intel Xeon)."]}}